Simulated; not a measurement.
{"formula": "LaGa", "space_group": "Cmcm", "property": "magnetic ground state among collinear orders", "method": {"name": "r²SCAN", "program": "dft", "known_error": "On metals with no moment on V to Ni or in an f shell in our tests, it told rightly whether a magnet has a net moment or is an antiferromagnet in 4 of 7, gave moments to 7 of 18 that have no magnetic order, and made weak magnets' moments several times too large."}, "notes": ["The moments are spins alone, and a site's is that within a sphere whose radius is about 0.4 of its atom's shortest bond.", "The polarisation is averaged over about 0.1 eV.", "This is the lowest state found from seven collinear starts."], "caution": "Some of these results are doubtful; see the notes after them.", "structure": {"cell": {"a": 4.599, "b": 11.482, "c": 4.249}, "sites": [["La", "4c", 0, 0.1389, 0.25], ["Ga", "4c", 0, 0.4328, 0.25]], "relaxed_in": "r²SCAN", "starting_structure": "a calculated one from the Materials Project"}, "values": {"magnetic_order": "ferromagnetic", "kind_of_order_is_decided_in_this_method": false, "net_moment_μB_per_formula_unit": 0.09, "magnetisation_T": 0.018, "site_moments_μB": {"La": 0.03}, "spin_polarisation_at_fermi_level_percent": 42}, "ground_state": {"method": "r²SCAN", "program": "dft", "energy_above_hull_meV_per_atom": 0}, "notes_on_the_results": {"notes": ["Its moments are too faint for the states to be ranked, so the kind of order isn't decided.", "Learned potentials relaxed some other structures of this formula and put them higher, and DFT didn't calculate them, so one may still be lower.", "DFT often gives a metal weak moments that the real one lacks, so this one's may not be real."]}}